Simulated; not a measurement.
{"formula": "MgPd2PtO6", "space_group": "Cmmm", "property": "point defect", "of": {"defect": "Al on Mg's site"}, "method": {"name": "HSE06 supercell at one k-point, with the atoms held where r²SCAN left them after a search in PBEsol, and corrected for its size", "program": "VASP 6.6.1, with our DFT code for the band gap and the permittivities, and pydefect 0.10.1 for the correction", "known_error": "Twenty donors' levels were 0.13 eV from measured ones on average, but the eight deeper than 0.1 eV were 0.3 off and the worst 1.2; those tests had no host whose gap r²SCAN closes."}, "notes": ["Only the nearest neighbours are listed, so longer bonds may be left out.", "A shallow level's depth isn't the hybrid's own, since the model takes its mass and permittivity from the study in r²SCAN."], "caution": "Some of these results are doubtful; see the notes after them.", "values": {"host_band_gap_eV": 0.49, "stable_charges": [1, 0], "transition_levels": [{"charges": "+1/0", "above_valence_band_eV": 0.47, "below_conduction_band_eV": 0.02, "kind": "shallow donor"}]}, "structure": {"cell": {"a": 7.094, "b": 9.887, "c": 3.153}, "sites": [["Mg", "2a", 0, 0, 0], ["Pd", "4f", 0.25, 0.25, 0.5], ["Pt", "2b", 0.5, 0, 0], ["O", "4j", 0, 0.149, 0.5], ["O", "8p", 0.2101, 0.3737, 0]], "relaxed_in": "r²SCAN", "starting_structure": "a calculated one from the Open Quantum Materials Database"}, "ground_state": {"method": "r²SCAN", "program": "our DFT code", "energy_above_hull_meV_per_atom": 39, "magnetic_order": "none"}, "notes_on_the_results": {"notes": ["Charges from +1 to −1 were calculated, in a supercell of 80 atoms whose images lie 9.5 Å apart. There, at one mean-value k-point, away from Γ, VASP relaxed ten defect structures with PBEsol, and then, with r²SCAN, the best at each charge that the defect held. A relaxation stops, often at its first step in the second functional, once it is predicted to gain under 4 meV more in the first or 8 meV in the second, and that gain is counted. One that runs out of steps may have up to 50 meV left. The size correction (after Kumagai and Oba) uses a static permittivity of 18 to 28 by axis, from our DFT code's perturbation theory with r²SCAN. That functional gives this crystal a direct gap of only 0.07 eV, so the permittivity is a rough one, from a coarse k-mesh that avoids the points of high symmetry.", "VASP then ran HSE06 on two of the defect's structures and on the perfect cell, with the atoms held. Those are the states that were stable in r²SCAN or might become so, and the hybrid hasn't tested any other charge. The valence-band top is the perfect cell's highest level, moved by r²SCAN's step from its k-point to the true top, and the gap of 0.5 eV is HSE06's by our DFT code. Spin–orbit coupling is left out, and may narrow that gap by up to a few tenths of an eV.", "As the Fermi level rises through the gap, the defect's charge goes from +1 to 0. (+1/0) is shallow: no deeper state of its electron was found, and a hydrogen-like model with a calculated band mass of 0.76 free-electron masses binds it by roughly 0.023 eV. No negative state was found to be stable in the gap.", "Counting from the valence-band top, the study from r²SCAN's energies, in the same gap, has (+1/0) shallow, about 0.023 eV from the conduction-band bottom by a hydrogen-like model.", "At a charge of +1, it has 8 O at 2.00 to 2.42 Å, where Mg had 8 O at 2.16 to 2.41 Å.", "In HSE06 some of the charge is in a band at a charge of 0, so that state is left out.", "This method can miss carriers that trap themselves on low-spin Co in its oxides, so it may miss one on Pd and Pt here, and a shallow level may in truth be deep. At a charge of −1 the extra electrons spread widely from each of the search's usual starting structures that settled in PBEsol, whose conduction band lies too low. So four distorted starting structures were relaxed again at a k-point where that band lies 0.20 eV higher. None gave a settled structure with those electrons localised in the gap. A DX centre isn't ruled out.", "These further numbers aren't settled. A state at a charge of 0 isn't counted, since some of the charge is in a band. If it is counted, then by HSE06's own states, at +1 and 0, (+1/0) lies 0.05 eV inside the conduction band. The energy of so spread an electron depends on the cell. At its one k-point, the perfect crystal's lowest empty level lies 0.34 eV above the conduction-band bottom, and the electron gains up to 0.15 eV by exchange with itself.", "In r²SCAN the crystal's bands meet or nearly do, so its step to the valence-band top is rough.", "The remaining notes are on the crystal's structure and ground state.", "In r²SCAN, a gap as narrow as this crystal's is often half the real one, or less.", "Spin–orbit coupling takes the ground state's density of states at the Fermi level from 0.00 to 0.06 per eV per atom."]}, "run_times": {"this_property": ["Our DFT code, r²SCAN single point, 2 runs (10 atoms): 8 s (105 k-points) and 12 s (360 k-points) on 4 vCPUs (AMD EPYC).", "Our DFT code, HSE06 single point with band energies, 2 runs (10 atoms, 150 k-points, bands at 4 k-points): 76 to 77 s each on 16 vCPUs (AMD EPYC).", "Our DFT code, HSE06 single point (10 atoms, 150 k-points): 38 s on 16 vCPUs (AMD EPYC).", "Our DFT code, r²SCAN single point with band energies (10 atoms, 189 k-points, bands at 4 k-points): 9 s on 4 vCPUs (AMD EPYC).", "Our DFT code, r²SCAN DFPT permittivity and Born charges with their ground state (10 atoms, 105 k-points): 1.7 min on 16 vCPUs (AMD EPYC).", "Our DFT code, r²SCAN DFPT Γ-point phonons with their ground state (10 atoms, 105 k-points): 9.4 min on 16 vCPUs (AMD EPYC).", "pydefect, finite-size charge corrections, 11 runs: 2 to 3 s each on 4 vCPUs, summing to 23 s.", "Its runs, timed or not, include those on the perfect crystal, and the semilocal search for the defect's structures."]}}